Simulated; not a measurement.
{"formula": "CdNi2F6", "space_group": "P4_2/mnm", "property": "orbital make-up of the electronic states", "method": {"name": "r²SCAN+U (U = 2.4 eV on Ni), with Löwdin's projections of the states", "program": "our DFT code", "known_error": "In our tests on eleven compounds of Cr to Ni, VASP's U, which acts on other orbitals than our DFT code's, gave the d states 1 to 9 points more of the valence edge, in one made the lowest empty state another band's, and moved the d states' centre up by up to 0.4 eV and the anion's p down by up to 0.6 in the five where those were compared, while another choice of orbitals often changes a share by 10 to 60% of itself."}, "notes": ["Our DFT code projects the states on free atoms' orbitals, made orthogonal by Löwdin's method, and our own script averages over energy, so counts and shares are approximate.", "A shell's centre is the mean energy of the middle 80% of its filled states, over all its element's atoms, and its marks are the means around their 10% and 90% points. Its count includes its share of the bonds, so a formally empty shell has one too.", "What a shell has below the lowest energy that is counted, as in the 2s bands of N, O and F, is left out, so its count can be short.", "In our tests against measurement (in arXiv:1505.05245 and arXiv:2007.11150), r²SCAN put the d states of Zn and Cd 1.6 to 3.2 eV too high.", "Energies are from the valence-band top, and states are counted down to −12 eV, or −17 for Cd 4d. A shell may have gaps between its marks, so its centre is a mean and needn't be a level. Weight in a distant band can pull a mark far out, and the centre too.", "The U lowers the filled states of the shell that it acts on and raises the empty ones, so these figures depend on its size.", "The shares of the highest filled and the lowest empty state are means over any states that are degenerate with them. Those within 0.3 eV can differ, since a flatter band nearby can outweigh that state.", "The remaining notes are on the crystal's structure and ground state.", "In our tests on five chlorides and bromides, the gap in r²SCAN with a U was up to 1.5 eV too narrow. We have tested no fluoride, whose gap may be several eV too narrow.", "r²SCAN+U can choose the wrong magnetic order, or give one to a crystal that really has none."], "caution": "Some of these results are doubtful; see the notes after them.", "values": {"filled_shells": {"Cd 4d": {"electrons_per_atom": 9.9, "centre_eV": -5.37, "lower_mark_eV": -6.2, "upper_mark_eV": -2.7}, "Ni 3d": {"electrons_per_atom": 8.1, "centre_eV": -1.57, "lower_mark_eV": -4.6, "upper_mark_eV": -0.2}, "F 2p": {"electrons_per_atom": 5.8, "centre_eV": -2.9, "lower_mark_eV": -5.1, "upper_mark_eV": -0.9}}, "shares_within_0.3_eV_of_the_valence_band_top_percent": {"Ni 3d": 70, "F 2p": 28, "Cd 4d": 1, "the rest": 1}, "shares_within_0.3_eV_of_the_conduction_band_bottom_percent": {"F 2p": 4, "the rest": 96}, "shares_of_the_highest_filled_state_percent": {"Ni 3d": 63, "F 2p": 33, "Cd 4d": 4, "the rest": 1}, "shares_of_the_lowest_empty_state_percent": {"F 2p": 2, "the rest": 98}}, "structure": {"cell": {"a": 4.822, "c": 9.609}, "sites": [["Cd", "2a", 0, 0, 0], ["Ni", "4e", 0, 0, 0.3323], ["F", "4f", 0.3203, 0.3203, 0], ["F", "8j", 0.2947, 0.2947, 0.3195]], "relaxed_in": "r²SCAN+U (U = 2.4 eV on Ni)", "starting_structure": "a calculated one from the Alexandria database"}, "ground_state": {"method": "r²SCAN+U", "program": "our DFT code", "energy_above_hull_meV_per_atom": 31, "magnetic_order": "antiferromagnetic"}, "notes_on_the_results": {"notes": ["The rest of the states lies in shells that aren't named, such as most elements' outer s, or in no orbital, as between the atoms. At the conduction-band bottom it is so large that the named shells are a poor description. Most metals' empty p shells aren't projected on, so their neighbours' counts and shares take in part of that weight."]}, "run_times": {"this_property": ["Our DFT code, r²SCAN+U single point with density of states (18 atoms, 75 k-points, 864-point k-mesh for the density of states, spin-polarised): 67 s on 16 vCPUs (Intel Xeon)."]}}